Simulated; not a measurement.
{"formula": "AgBeAsO4", "space_group": "I-4", "property": "refractive index and optical absorption", "method": {"name": "r²SCAN by independent particles, moved to HSE06's gap, without excitons, local fields, phonons or spin–orbit coupling", "program": "dft", "known_error": "In our tests on 54 crystals with direct gaps over 1.2 eV, it missed the refractive index measured below the gap by 3% on average, while Abbe numbers were about a quarter too high, and absorption near the edge was often only half the measured."}, "notes": ["The onsets share the error of HSE06's gap. In our tests on 80 compounds of Cu or Ag, HSE06 missed the measured gap by 0.35 eV on average, and was usually too narrow.", "The remaining notes are on the crystal's structure and ground state.", "r²SCAN puts Cu's and Ag's filled d levels too high, so such a compound's gap is typically 0.8 to 1.5 eV too narrow, and can close."], "caution": "Some of these results are doubtful; see the notes after them.", "values": {"refractive_index_at_long_wavelengths": 1.76, "electronic_permittivity": 3.1, "refractive_index_at_589_nm": 1.78, "refractive_index_at_589_nm_by_polarisation": {"across c": 1.79, "along c": 1.77}, "birefringence_at_long_wavelengths": 0.024, "birefringence_at_589_nm": 0.027, "abbe_number": 46, "onset_of_direct_absorption_at_1_per_μm_eV": 4.44, "onset_above_band_gap_eV": 0.86, "onset_of_direct_absorption_at_10_per_μm_eV": 6.09, "direct_absorption_at_589_nm_per_μm": 0, "efficiency_of_an_ideal_solar_cell_0.5_μm_thick_by_direct_absorption_percent": 0.0}, "structure": {"cell": {"a": 4.922, "c": 7.247}, "sites": [["Ag", "2a", 0, 0, 0], ["Be", "2c", 0, 0.5, 0.25], ["As", "2b", 0, 0, 0.5], ["O", "8g", 0.1312, 0.2517, 0.3694]], "relaxed_in": "r²SCAN", "starting_structure": "a calculated one from the Alexandria database"}, "ground_state": {"method": "r²SCAN", "program": "dft", "energy_above_hull_meV_per_atom": 11, "magnetic_order": "none"}, "notes_on_the_results": {"notes": ["Every transition is moved up by 1.44 eV, which makes the least direct gap 4.18 eV, as in HSE06. The band gap in HSE06 is 3.57 eV, and without phonons nothing is absorbed between the two.", "The transition across r²SCAN's least direct gap, at Γ, is weak: its Kane energy 2|p|²/m is 0.17 eV, as a mean over polarisations (0.00 across c and 0.52 along c). The first transition at that point whose mean Kane energy is 1 eV or more lies 2.07 eV higher.", "Some polarisation reaches 1 per μm at 4.23 eV, and at 4.50 eV all of them do, a spread of 0.27 eV. By axis, it is first reached at 4.50 eV across c and 4.23 eV along c.", "Up to 11 eV, the mean ε₂, smoothed by 0.1 eV, has peaks of 1.9 at 7.3 eV and 2.9 at 9.4 eV.", "Spin–orbit coupling, which is left out, narrows the band gap by 0.08 eV, and may move the onsets by as much.", "The remaining notes are on the crystal's structure and ground state.", "The crystal lies 11 meV per atom above another structure of this formula, one built by analogy with a form of TlBeAsO₄, in space group Pna2_1."]}, "run_times": {"this_property": ["HSE06 single point with band energies (7 atoms, 5×5×5 k-mesh, bands at 5 k-points): 12 s on 16 vCPUs (AMD EPYC).", "r²SCAN single point with independent-particle optics (7 atoms, 6×6×6 k-mesh, 51 bands, k·p interpolation between the k-points): 26 s on 4 vCPUs (AMD EPYC).", "r²SCAN single point with independent-particle optics (7 atoms, 6×6×6 k-mesh, 1 k-point for the optics, 12 empty bands): 10 s on 4 vCPUs (AMD EPYC).", "Together these used 5.6 vCPU-minutes."]}}